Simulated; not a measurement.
{"formula": "ScRh2Bi", "space_group": "Fm-3m", "property": "orbital make-up of the electronic states", "method": {"name": "r²SCAN, with Löwdin's projections of the states", "program": "our DFT code", "known_error": "In our tests on 61 crystals, our DFT code and VASP agreed within 0.05 eV on a centre and 1 point on a share nine times in ten, but another choice of orbitals often changes a share by 10 to 60% of itself, and typically moves a centre by 0.1 eV, or by 0.3 for an early metal's d and 0.7 for a metal's p."}, "notes": ["Our DFT code projects the states on free atoms' orbitals, made orthogonal by Löwdin's method, and our own script averages over energy, so counts and shares are approximate.", "A shell's centre is the mean energy of the middle 80% of its filled states, over all its element's atoms, and its marks are the means around their 10% and 90% points. Its count includes its share of the bonds, so a formally empty shell has one too.", "Energies are from the Fermi level, and states are counted down to −12 eV, or −17 for Sc 3d, Bi 6s and Bi 6p. A shell may have gaps between its marks, so its centre is a mean and needn't be a level. Weight in a distant band can pull a mark far out, and the centre too.", "Densities of states are of both spins, and are converged to about 5%, except beside narrow peaks and in dips. Those at the Fermi level are averaged over about 0.1 eV, so beside a steep edge they take in its tail.", "The rest of the states lies in shells that aren't named, such as most elements' outer s, or in no orbital, as between the atoms. Most metals' empty p shells aren't projected on, so their neighbours' counts and shares take in part of that weight.", "The d shell of Sc is wide enough to take in part of the neighbours' states, so its weight in the filled states and at the Fermi level can be too high.", "These states are calculated without spin–orbit coupling, which would split Bi 6p."], "caution": "The crystal's structure or ground state is in some doubt; see the notes after the results.", "values": {"filled_shells": {"Sc 3d": {"electrons_per_atom": 1.8, "centre_eV": -2.83, "lower_mark_eV": -5.9, "upper_mark_eV": -0.9}, "Rh 4d": {"electrons_per_atom": 8.5, "centre_eV": -2.66, "lower_mark_eV": -4.4, "upper_mark_eV": -1.1}, "Bi 6s": {"electrons_per_atom": 1.6, "centre_eV": -12.36, "lower_mark_eV": -12.7, "upper_mark_eV": -7.7}, "Bi 6p": {"electrons_per_atom": 3.3, "centre_eV": -4.62, "lower_mark_eV": -6.1, "upper_mark_eV": -1.3}}, "states_at_the_fermi_level_per_eV_per_atom": 1.3, "mean_states_per_eV_per_atom_in_ranges_from_the_fermi_level": {"−1.5 to 0 eV": 0.44, "−0.3 to 0 eV": 0.87, "0 to 0.3 eV": 0.88, "0 to 1.5 eV": 0.53}, "shares_at_the_fermi_level_percent": {"Rh 4d": 66, "Bi 6p": 13, "Sc 3d": 9, "Bi 6s": 3, "the rest": 9}, "states_at_the_fermi_level_per_eV_per_atom_of_its_element": {"Sc 3d": 0.44, "Rh 4d": 1.72, "Bi 6s": 0.14, "Bi 6p": 0.69}}, "structure": {"cell": {"a": 6.546}, "sites": [["Sc", "4a", 0, 0, 0], ["Rh", "8c", 0.25, 0.25, 0.25], ["Bi", "4b", 0.5, 0.5, 0.5]], "relaxed_in": "r²SCAN", "starting_structure": "a calculated one from the Alexandria database"}, "ground_state": {"method": "r²SCAN", "program": "our DFT code", "energy_above_hull_meV_per_atom": 115, "magnetic_order": "ferromagnetic", "kind_of_order_is_decided_in_this_method": false}, "notes_on_the_results": {"notes": ["Within 1.5 eV of the Fermi level the density of states, per eV and atom and averaged over about 0.1 eV, is highest (1.30) at the Fermi level. It stays above half of that from −0.23 to +0.28 eV. Within 1.5 eV of the Fermi level it is lowest (0.12) at −0.95 eV.", "The remaining notes are on the crystal's structure and ground state.", "The magnetic order is undecided, since the lowest states are too close to rank with confidence. DFT often gives a metal weak moments that the real one lacks, so this one's may not be real."]}, "run_times": {"this_property": ["Our DFT code, r²SCAN single point with density of states (4 atoms, 9×9×9 k-mesh, 17×17×17 k-mesh for the density of states, spin-polarised): 46 s on 4 vCPUs (Intel Xeon)."]}}